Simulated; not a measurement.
{"formula": "IrBr3", "space_group": "C2/m", "property": "spin–orbit splittings at the band edges", "method": {"name": "r²SCAN with spin–orbit coupling", "program": "dft", "known_error": "In our tests on 11 semiconductors with no atom heavier than tellurium, r²SCAN's split-off energies were typically 5% under the measured ones (in Carrier and Wei, arXiv:cond-mat/0403409), while its gaps are usually too narrow, and its spin splittings have had only one test against measurement (Sakano et al., arXiv:1205.3005)."}, "notes": ["The bands, and so the gap, were made self-consistent with spin–orbit coupling, with no atom moved.", "The crystal has an inversion, which with time reversal keeps every level twofold, so no band's spins are split.", "Coordinates of k are in the reciprocal axes of the conventional cell.", "The remaining notes are on the crystal's structure and ground state.", "In our tests on compounds of Rh, Ir, Pd, Pt or Au with oxygen or a halogen, the gap in r²SCAN+rVV10 was typically 30 to 50% narrower than HSE06's, which may itself be too wide."], "structure": {"cell": {"a": 6.35, "b": 11.003, "c": 6.318, "beta": 108.43}, "sites": [["Ir", "4g", 0, 0.1666, 0], ["Br", "4i", 0.2229, 0, 0.2334], ["Br", "8j", 0.2473, 0.3252, 0.2315]], "relaxed_in": "r²SCAN+rVV10", "starting_structure": "a calculated one from the Materials Project"}, "values": {"r²SCAN_gap_without_the_coupling_eV": 1.76, "r²SCAN_gap_with_the_coupling_eV": 1.71, "valence_top_at": "zone-boundary point k = (0, 1, 0)", "conduction_bottom_at": "near k = (0.15, 0.98, 0.35)", "valence_spin_splitting_meV": 0, "valence_spin_splitting_coefficient_α_eV_Å": 0, "conduction_spin_splitting_meV": 0, "conduction_spin_splitting_coefficient_α_eV_Å": 0}, "ground_state": {"method": "r²SCAN+rVV10", "program": "dft", "energy_above_hull_meV_per_atom": 0, "magnetic_order": "none"}, "notes_on_the_results": {"notes": ["Without the coupling, the valence edge at the zone-boundary point k = (0, 1, 0) has three levels within 553 meV. With it, the second pair of levels there lies 424 meV lower than the first, and the third 675 meV lower. The closest fit to one threefold level has a split-off energy of 301 meV. That doesn't count as a value, since levels so far apart may be unrelated, and fit by chance.", "Without the coupling, the conduction edge isn't a threefold level that lies clear of the other bands, so it gets no split-off energy."]}, "run_times": {"this_property": ["r²SCAN single point, 2 runs (8 atoms): 8 s (45 k-points) and 12 s (192 k-points) on 4 vCPUs (AMD EPYC).", "r²SCAN single point with band energies, 3 runs (8 atoms, 45 k-points): from 7 s (bands at 33 k-points) to 14 s (bands at 119 k-points) on 4 vCPUs (AMD EPYC), summing to 28 s.", "r²SCAN+SOC single point with band energies (8 atoms, 45 k-points, with a search for the band edges over many further k-points): 7 s on 16 vCPUs (AMD EPYC).", "Together these used 5.1 vCPU-minutes."]}}